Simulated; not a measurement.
{"material": "Mo₂N on InP(001)", "family": "metallic compounds on III–V and II–VI semiconductors", "design": {"semiconductor": "InP", "face": "(001)", "contact": "Mo2N"}, "name": "Mo₂N on InP(001)", "semiconductor": "InP", "semiconductor_face": "(001)", "contact": "Mo2N", "contact_structure": "relaxed from COD 1541975", "contact_space_group": "I4_1/amd", "spin": "none, so any magnetic order is left out", "terminating_element": null, "segregated_element": null, "method": "Periodic cells of alternating semiconductor and contact, each with two interfaces and its own orientation of the contact, which takes the strain. The learned potential PET-MAD chose each cell's endings and arrangement. Our DFT code then relaxed all but the semiconductor's middle in r²SCAN (PAW, 480 eV). A barrier joins r²SCAN's Fermi level to the bulk's HSE06 band edges through the electrostatic potential in that middle, with spin–orbit coupling in the valence edge. It and the interface energy are means of the cell's two interfaces. The interface energy is against the bulk semiconductor and the strained contact, whose strain energy is the learned potential's, at the chemical potentials given, which are in the middle of any range that is left free, and against the pure element for any added atoms. That with no reservoir has each cell at the potentials that favour it least, of those that the two crystals allow. A relaxation has settled once its forces are under 0.12 eV/Å and the next step promises under 0.03 eV, or once they are under 0.35 eV/Å and two steps have gained under 0.03 eV.", "check_against_measurements": {"summary": "This method failed its comparison with measurements on such contacts. Against 47 published barriers of cleanly laid contacts on III–V crystals, nearly all pure metals and two on an antimony-covered face, it was 0.30 eV off (root mean square), and 0.19 eV too low on average. The difference between two contacts on one crystal was 0.22 eV off, which is worse than the 0.17 eV of predicting none, though the difference between two semiconductors under one metal did beat that. These compounds, the ordered alloys and interface energies are unchecked. So these values are this method's, and aren't known to be a real contact's.", "properties": {}}, "notes": ["every interface is clean and at 0 K; the search lets the outer 3 to 4 Å of each crystal mix, which for a reactive metal can take up most or all of the contact, as that may be only 11 Å thick", "the search is short and can miss the lowest arrangement, and the barriers have no image lowering or band bending", "the k-mesh is shifted to leave out the zone's centre, so states at a band's very edge aren't sampled; a negative barrier means that the Fermi level lies in the band, and its size is rough", "VASP supplied the band edges' small steps from the k-mesh to the true extrema, and the spin–orbit shift"], "caution": "Some of these results are doubtful; see the notes after them.", "electron_barrier_eV": 0.28, "hole_barrier_eV": 1.06, "hse06_band_gap_eV": 1.34, "interface_energy_J_per_m2": 0.69, "interface_energy_with_no_reservoir_J_per_m2": 0.87, "values_are": "means over the cells", "cells_without_a_result": 0, "barrier_standard_error_eV": 0.14, "barrier_standard_error_is": "from these cells' scatter", "chemical_potentials_against_the_elements_eV": {"In": -0.38, "P": -0.38, "Mo": -0.24, "N": -0.48}, "cells": [{"contact_face": "(001)", "contact_strains_percent": [-1.9, -1.9], "area_angstrom2": 69.7, "formula": "In32Mo64N32P36", "electron_barrier_eV": 0.06, "hole_barrier_eV": 1.27, "interface_energy_J_per_m2": 0.5, "k_mesh": [4, 4, 1], "largest_force_eV_per_angstrom": 0.105, "relaxation_settled": true, "thickest_mixed_layer_angstrom": 0.0, "contact_atoms": 96, "contact_atoms_over_3.6_angstrom_from_the_semiconductors": 64, "structure_from_the_learned_potential": {"lattice_angstrom": [[8.349, 0.0, 0.0], [0.0, 8.349, 0.0], [2.074, -4.155, 41.31]], "species": ["N", "N", "N", "N", "Mo", "Mo", "Mo", "Mo", "Mo", "Mo", "Mo", "Mo", "Mo", "Mo", "Mo", "Mo", "Mo", "Mo", "Mo", "Mo", "N", "N", "N", "N", "P", "P", "P", "P", "In", "In", "In", "In", "P", "P", "P", "P", "In", "In", "In", "In", "P", "P", "P", "P", "In", "In", "In", "In", "P", "P", "P", "P", "In", "In", "In", "In", "P", "P", "P", "P", "In", "In", "In", "In", "P", "P", "P", "P", "In", "In", "In", "In", "P", "P", "P", "P", "In", "In", "In", "In", "P", "P", "P", "P", "In", "In", "In", "In", "P", "P", "P", "P", "N", "N", "N", "N", "Mo", "Mo", "Mo", "Mo", "Mo", "Mo", "Mo", "Mo", "Mo", "Mo", "Mo", "Mo", "Mo", "Mo", "Mo", "Mo", "N", "N", "N", "N", "N", "N", "N", "N", "Mo", "Mo", "Mo", "Mo", "Mo", "Mo", "Mo", "Mo", "Mo", "Mo", "Mo", "Mo", "Mo", "Mo", "Mo", "Mo", "N", "N", "N", "N", "N", "N", "N", "N", "Mo", "Mo", "Mo", "Mo", "Mo", "Mo", "Mo", "Mo", "Mo", "Mo", "Mo", "Mo", "Mo", "Mo", "Mo", "Mo", "N", "N", "N", "N"], "cartesian_positions_angstrom": [[6.27, 2.075, -15.604], [2.096, 6.25, -15.604], [2.096, 2.077, -15.604], [6.271, 6.252, -15.604], [6.271, 4.165, -15.37], [2.096, 8.34, -15.367], [2.097, 4.165, -15.364], [6.272, 8.339, -15.363], [0.01, 6.256, -15.361], [4.185, 2.082, -15.361], [4.185, 6.256, -15.362], [0.01, 2.082, -15.362], [6.274, 6.25, -13.507], [6.283, 2.073, -13.507], [2.1, 2.075, -13.506], [2.108, 6.248, -13.506], [4.184, 4.162, -13.41], [8.358, 4.154, -13.41], [0.009, 8.336, -13.408], [4.183, 8.328, -13.408], [6.266, 4.161, -13.278], [2.092, 8.336, -13.275], [2.092, 4.161, -13.272], [6.266, 8.336, -13.27], [8.354, 6.249, -11.938], [4.18, 2.075, -11.938], [0.005, 2.075, -11.934], [4.181, 6.249, -11.934], [2.09, 6.258, -10.321], [2.095, 2.084, -10.321], [6.264, 2.084, -10.321], [6.269, 6.258, -10.321], [2.088, 4.172, -8.875], [2.087, 8.346, -8.876], [6.262, 8.346, -8.876], [6.262, 4.172, -8.876], [4.174, 4.175, -7.384], [4.173, 8.349, -7.384], [-0.0, 4.174, -7.384], [-0.001, 8.349, -7.384], [4.176, 6.26, -5.92], [4.176, 2.086, -5.92], [0.001, 6.26, -5.92], [0.001, 2.086, -5.92], [6.262, 2.087, -4.428], [6.262, 6.262, -4.428], [2.087, 2.087, -4.428], [2.087, 6.262, -4.428], [6.262, 4.174, -2.952], [6.262, 0.0, -2.952], [2.087, 4.174, -2.952], [2.087, 0.0, -2.952], [0.0, 8.349, -1.476], [0.0, 4.174, -1.476], [4.174, 8.349, -1.476], [4.174, 4.174, -1.476], [0.0, 2.087, 0.0], [0.0, 6.262, 0.0], [4.174, 2.087, 0.0], [4.174, 6.262, 0.0], [2.087, 6.262, 1.476], [2.087, 2.087, 1.476], [6.262, 6.262, 1.476], [6.262, 2.087, 1.476], [2.087, 0.0, 2.952], [2.087, 4.174, 2.952], [6.262, 0.0, 2.952], [6.262, 4.174, 2.952], [4.174, 4.174, 4.428], [4.174, 8.349, 4.428], [0.0, 4.174, 4.428], [0.0, 0.0, 4.428], [4.175, 6.26, 5.921], [4.175, 2.087, 5.922], [0.0, 6.261, 5.922], [0.0, 2.086, 5.921], [6.261, 2.088, 7.382], [6.261, 6.263, 7.382], [2.087, 2.088, 7.382], [2.087, 6.262, 7.382], [2.088, 8.349, 8.874], [2.088, 4.174, 8.874], [6.262, 8.349, 8.874], [6.262, 4.175, 8.874], [0.0, 8.348, 10.313], [4.174, 4.174, 10.313], [4.174, 8.348, 10.314], [8.349, 4.174, 10.314], [4.174, 6.26, 11.921], [8.348, 2.086, 11.921], [4.174, 2.086, 11.921], [8.348, 6.26, 11.921], [6.264, 4.173, 13.265], [2.089, 8.347, 13.265], [2.089, 4.172, 13.265], [6.264, 8.347, 13.265], [4.176, 4.175, 13.434], [0.002, 4.175, 13.434], [0.002, 0.0, 13.434], [4.177, 0.0, 13.434], [2.085, 2.086, 13.466], [2.085, 6.261, 13.466], [6.26, 6.26, 13.466], [6.26, 2.086, 13.466], [8.348, 2.09, 15.322], [4.174, 2.088, 15.322], [4.174, 6.264, 15.322], [8.348, 6.263, 15.322], [6.268, 4.177, 15.359], [2.094, 0.003, 15.359], [2.093, 4.177, 15.359], [6.267, 0.002, 15.359], [2.083, 2.09, 15.545], [6.257, 6.264, 15.545], [2.083, 6.264, 15.545], [6.257, 2.089, 15.545], [8.347, 2.089, 17.419], [8.347, 6.264, 17.419], [4.173, 2.089, 17.419], [4.173, 6.264, 17.419], [8.344, 0.004, 17.604], [8.344, 4.179, 17.604], [4.17, 0.004, 17.604], [4.17, 4.179, 17.604], [6.261, 2.09, 17.672], [6.261, 6.265, 17.672], [2.087, 2.09, 17.672], [2.087, 6.264, 17.672], [6.26, 0.005, 19.432], [6.26, 4.18, 19.431], [2.086, 0.005, 19.432], [2.086, 4.18, 19.431], [4.174, 2.092, 19.524], [4.174, 6.267, 19.524], [8.349, 2.093, 19.524], [8.349, 6.267, 19.524], [4.17, 4.178, 19.717], [4.17, 0.004, 19.717], [8.345, 4.178, 19.717], [8.345, 0.004, 19.717], [6.26, 4.18, 21.547], [6.259, 0.005, 21.548], [2.085, 4.18, 21.547], [2.085, 0.005, 21.548], [6.258, 2.095, 21.738], [6.258, 6.269, 21.739], [2.084, 2.094, 21.739], [2.084, 6.269, 21.738], [4.173, 4.18, 21.835], [4.173, 0.005, 21.835], [8.347, 4.18, 21.835], [8.347, 0.006, 21.835], [4.172, 2.097, 23.584], [4.172, 6.266, 23.584], [8.346, 2.091, 23.584], [8.346, 6.273, 23.584], [2.088, 4.182, 23.662], [2.082, 0.008, 23.664], [6.258, 4.183, 23.662], [6.263, 0.008, 23.664], [2.082, 6.268, 23.847], [2.082, 2.094, 23.849], [6.256, 6.268, 23.849], [6.256, 2.094, 23.847]]}, "structure_relaxed_in_r2scan": {"lattice_angstrom": [[8.349, 0.0, 0.0], [0.0, 8.349, 0.0], [2.081, -4.153, 41.324]], "species": ["N", "N", "N", "N", "Mo", "Mo", "Mo", "Mo", "Mo", "Mo", "Mo", "Mo", "Mo", "Mo", "Mo", "Mo", "Mo", "Mo", "Mo", "Mo", "N", "N", "N", "N", "P", "P", "P", "P", "In", "In", "In", "In", "P", "P", "P", "P", "In", "In", "In", "In", "P", "P", "P", "P", "In", "In", "In", "In", "P", "P", "P", "P", "In", "In", "In", "In", "P", "P", "P", "P", "In", "In", "In", "In", "P", "P", "P", "P", "In", "In", "In", "In", "P", "P", "P", "P", "In", "In", "In", "In", "P", "P", "P", "P", "In", "In", "In", "In", "P", "P", "P", "P", "N", "N", "N", "N", "Mo", "Mo", "Mo", "Mo", "Mo", "Mo", "Mo", "Mo", "Mo", "Mo", "Mo", "Mo", "Mo", "Mo", "Mo", "Mo", "N", "N", "N", "N", "N", "N", "N", "N", "Mo", "Mo", "Mo", "Mo", "Mo", "Mo", "Mo", "Mo", "Mo", "Mo", "Mo", "Mo", "Mo", "Mo", "Mo", "Mo", "N", "N", "N", "N", "N", "N", "N", "N", "Mo", "Mo", "Mo", "Mo", "Mo", "Mo", "Mo", "Mo", "Mo", "Mo", "Mo", "Mo", "Mo", "Mo", "Mo", "Mo", "N", "N", "N", "N"], "cartesian_positions_angstrom": [[6.266, 2.071, -15.682], [2.091, 6.246, -15.682], [2.092, 2.072, -15.682], [6.267, 6.247, -15.682], [6.264, 4.159, -15.44], [2.089, 8.333, -15.438], [2.09, 4.159, -15.437], [6.265, 8.333, -15.437], [0.004, 6.262, -15.408], [4.179, 2.087, -15.408], [4.179, 6.261, -15.41], [0.004, 2.086, -15.41], [6.254, 6.258, -13.573], [6.281, 2.083, -13.573], [2.08, 2.084, -13.573], [2.106, 6.258, -13.573], [4.178, 4.176, -13.507], [8.353, 4.159, -13.506], [0.004, 8.35, -13.506], [4.179, 8.333, -13.505], [6.266, 4.171, -13.368], [2.092, 8.345, -13.367], [2.091, 4.171, -13.365], [6.266, 8.345, -13.365], [8.351, 6.26, -11.935], [4.177, 2.086, -11.935], [0.003, 2.084, -11.932], [4.177, 6.258, -11.932], [2.085, 6.26, -10.337], [2.095, 2.086, -10.337], [6.259, 2.086, -10.337], [6.269, 6.26, -10.337], [2.088, 4.173, -8.874], [2.088, 8.348, -8.874], [6.263, 8.348, -8.874], [6.263, 4.173, -8.874], [4.176, 4.174, -7.39], [4.176, 8.347, -7.39], [0.001, 4.172, -7.39], [0.001, 8.349, -7.39], [4.175, 6.261, -5.908], [4.175, 2.086, -5.91], [0.0, 6.261, -5.91], [0.0, 2.086, -5.908], [6.262, 2.087, -4.428], [6.262, 6.262, -4.428], [2.087, 2.087, -4.428], [2.087, 6.262, -4.428], [6.262, 4.174, -2.952], [6.262, 0.0, -2.952], [2.087, 4.174, -2.952], [2.087, 0.0, -2.952], [0.0, 8.349, -1.476], [0.0, 4.174, -1.476], [4.174, 8.349, -1.476], [4.174, 4.174, -1.476], [0.0, 2.087, 0.0], [0.0, 6.262, 0.0], [4.174, 2.087, 0.0], [4.174, 6.262, 0.0], [2.087, 6.262, 1.476], [2.087, 2.087, 1.476], [6.262, 6.262, 1.476], [6.262, 2.087, 1.476], [2.087, 0.0, 2.952], [2.087, 4.174, 2.952], [6.262, 0.0, 2.952], [6.262, 4.174, 2.952], [4.174, 4.174, 4.428], [4.174, 8.349, 4.428], [0.0, 4.174, 4.428], [0.0, 0.0, 4.428], [4.174, 6.262, 5.908], [4.174, 2.087, 5.908], [-0.0, 6.262, 5.908], [-0.0, 2.087, 5.908], [6.261, 2.088, 7.39], [6.261, 6.262, 7.39], [2.087, 2.088, 7.39], [2.087, 6.262, 7.39], [2.086, 8.35, 8.873], [2.086, 4.175, 8.873], [6.261, 8.35, 8.873], [6.261, 4.175, 8.873], [-0.001, 8.35, 10.338], [4.174, 4.176, 10.338], [4.174, 8.35, 10.338], [8.348, 4.176, 10.338], [4.173, 6.263, 11.937], [8.348, 2.089, 11.937], [4.173, 2.088, 11.937], [8.348, 6.263, 11.937], [6.26, 4.176, 13.339], [2.086, 8.35, 13.338], [2.086, 4.176, 13.339], [6.26, 8.351, 13.339], [4.173, 4.176, 13.488], [-0.002, 4.176, 13.488], [-0.002, 0.002, 13.488], [4.173, 0.002, 13.488], [2.086, 2.089, 13.494], [2.086, 6.263, 13.494], [6.26, 6.263, 13.494], [6.26, 2.089, 13.494], [8.347, 2.088, 15.364], [4.173, 2.088, 15.364], [4.173, 6.263, 15.364], [8.347, 6.263, 15.364], [6.26, 4.177, 15.412], [2.085, 0.003, 15.412], [2.085, 4.177, 15.413], [6.26, 0.003, 15.412], [2.086, 2.09, 15.563], [6.26, 6.264, 15.563], [2.086, 6.265, 15.563], [6.26, 2.09, 15.563], [8.347, 2.09, 17.464], [8.347, 6.265, 17.464], [4.172, 2.09, 17.464], [4.172, 6.265, 17.464], [8.347, 0.002, 17.56], [8.347, 4.177, 17.56], [4.173, 0.002, 17.561], [4.173, 4.177, 17.56], [6.26, 2.088, 17.684], [6.26, 6.263, 17.683], [2.085, 2.088, 17.683], [2.085, 6.263, 17.684], [6.26, 0.003, 19.41], [6.26, 4.176, 19.41], [2.085, 0.002, 19.41], [2.085, 4.178, 19.41], [4.172, 2.089, 19.572], [4.172, 6.264, 19.572], [8.346, 2.09, 19.572], [8.347, 6.264, 19.572], [4.173, 4.177, 19.689], [4.173, 0.002, 19.69], [8.347, 4.177, 19.69], [8.347, 0.002, 19.69], [6.26, 4.178, 21.528], [6.26, 0.003, 21.529], [2.085, 4.178, 21.529], [2.085, 0.004, 21.529], [6.26, 2.091, 21.665], [6.26, 6.265, 21.667], [2.085, 2.091, 21.667], [2.085, 6.265, 21.665], [4.172, 4.177, 21.825], [4.172, 0.003, 21.826], [8.347, 4.177, 21.825], [8.347, 0.003, 21.826], [4.172, 2.09, 23.529], [4.173, 6.263, 23.529], [8.347, 2.088, 23.529], [8.346, 6.264, 23.529], [2.086, 4.18, 23.664], [2.085, 0.008, 23.664], [6.259, 4.183, 23.663], [6.261, 0.006, 23.665], [2.085, 6.268, 23.806], [2.085, 2.094, 23.812], [6.26, 6.268, 23.812], [6.26, 2.094, 23.806]]}}, {"contact_face": "(100)", "contact_strains_percent": [5.4, -1.9], "area_angstrom2": 69.7, "formula": "In32Mo56N28P36", "electron_barrier_eV": 0.23, "hole_barrier_eV": 1.11, "interface_energy_J_per_m2": 0.7, "rough_electron_barriers_at_the_semiconductors_upper_and_lower_faces_from_the_field_in_its_middle_eV": [0.5, -0.04], "k_mesh": [4, 4, 1], "largest_force_eV_per_angstrom": 0.106, "relaxation_settled": true, "thickest_mixed_layer_angstrom": 0.0, "contact_atoms": 84, "contact_atoms_over_3.6_angstrom_from_the_semiconductors": 54, "structure_from_the_learned_potential": {"lattice_angstrom": [[8.349, 0.0, 0.0], [0.0, 8.349, 0.0], [-3.769, -4.168, 39.543]], "species": ["N", "N", "Mo", "Mo", "N", "N", "Mo", "Mo", "Mo", "Mo", "Mo", "Mo", "Mo", "Mo", "Mo", "Mo", "Mo", "Mo", "Mo", "Mo", "N", "N", "N", "N", "P", "P", "P", "P", "In", "In", "In", "In", "P", "P", "P", "P", "In", "In", "In", "In", "P", "P", "P", "P", "In", "In", "In", "In", "P", "P", "P", "P", "In", "In", "In", "In", "P", "P", "P", "P", "In", "In", "In", "In", "P", "P", "P", "P", "In", "In", "In", "In", "P", "P", "P", "P", "In", "In", "In", "In", "P", "P", "P", "P", "In", "In", "In", "In", "P", "P", "P", "P", "N", "N", "N", "N", "Mo", "Mo", "Mo", "Mo", "Mo", "Mo", "Mo", "Mo", "Mo", "Mo", "Mo", "N", "Mo", "Mo", "N", "Mo", "N", "N", "Mo", "Mo", "Mo", "Mo", "N", "N", "Mo", "Mo", "N", "N", "Mo", "Mo", "Mo", "Mo", "Mo", "Mo", "N", "N", "Mo", "Mo", "N", "N", "Mo", "Mo", "Mo", "Mo", "Mo", "Mo", "N", "N", "Mo", "Mo", "N", "N", "Mo", "Mo", "Mo", "Mo"], "cartesian_positions_angstrom": [[2.053, 6.247, -15.531], [2.053, 2.074, -15.531], [8.207, 2.078, -15.498], [8.207, 6.252, -15.498], [0.112, 4.164, -15.459], [0.112, 8.338, -15.46], [2.334, 8.337, -15.446], [4.244, 6.248, -15.426], [4.244, 2.074, -15.426], [2.333, 4.162, -15.426], [6.274, 4.161, -15.35], [6.276, 8.336, -15.349], [2.14, 6.246, -13.501], [2.14, 2.082, -13.501], [8.291, 8.332, -13.432], [8.294, 4.157, -13.43], [6.246, 2.074, -13.411], [6.246, 6.251, -13.411], [4.195, 8.337, -13.389], [4.197, 4.162, -13.383], [2.076, 8.337, -13.34], [2.078, 4.162, -13.316], [6.256, 4.161, -13.188], [6.253, 8.336, -13.186], [4.114, 6.25, -11.958], [4.114, 2.073, -11.957], [0.074, 6.248, -11.948], [0.074, 2.072, -11.948], [6.271, 6.259, -10.368], [6.271, 2.084, -10.368], [2.106, 6.26, -10.274], [2.106, 2.085, -10.274], [6.263, 4.172, -8.911], [6.263, 8.346, -8.91], [2.086, 4.173, -8.844], [2.086, 8.348, -8.844], [4.191, 4.175, -7.385], [4.191, 8.35, -7.385], [-0.019, 4.175, -7.384], [-0.019, 8.349, -7.383], [4.18, 6.261, -5.922], [4.18, 2.087, -5.922], [-0.004, 6.261, -5.921], [-0.004, 2.086, -5.921], [6.262, 2.087, -4.428], [6.262, 6.262, -4.428], [2.087, 2.087, -4.428], [2.087, 6.262, -4.428], [6.262, 4.174, -2.952], [6.262, 0.0, -2.952], [2.087, 4.174, -2.952], [2.087, 0.0, -2.952], [0.0, 8.349, -1.476], [0.0, 4.174, -1.476], [4.174, 8.349, -1.476], [4.174, 4.174, -1.476], [0.0, 2.087, 0.0], [0.0, 6.262, 0.0], [4.174, 2.087, 0.0], [4.174, 6.262, 0.0], [2.087, 6.262, 1.476], [2.087, 2.087, 1.476], [6.262, 6.262, 1.476], [6.262, 2.087, 1.476], [2.087, 0.0, 2.952], [2.087, 4.174, 2.952], [6.262, 0.0, 2.952], [6.262, 4.174, 2.952], [4.174, 4.174, 4.428], [4.174, 8.349, 4.428], [0.0, 4.174, 4.428], [0.0, 0.0, 4.428], [4.14, 6.261, 5.919], [4.104, 2.086, 5.883], [0.055, 6.261, 5.922], [0.044, 2.086, 5.934], [6.214, 2.086, 7.252], [6.275, 6.26, 7.302], [2.116, 2.09, 7.487], [2.095, 6.265, 7.485], [6.28, 4.16, 8.729], [6.281, 8.359, 8.727], [2.095, 4.197, 9.035], [2.097, 8.332, 9.035], [4.309, 4.171, 10.338], [4.312, -0.002, 10.337], [8.254, 0.668, 10.262], [8.256, 3.507, 10.263], [4.507, 6.258, 12.114], [4.506, 2.083, 12.128], [6.738, 8.336, 12.321], [6.738, 4.177, 12.321], [2.406, 8.341, 13.444], [2.406, 4.165, 13.444], [0.415, 6.255, 13.577], [0.408, 2.08, 13.586], [6.599, 6.256, 13.522], [6.593, 2.081, 13.532], [4.45, 8.342, 13.571], [4.45, 4.167, 13.57], [2.548, 6.255, 13.655], [2.54, 2.08, 13.655], [0.341, 4.172, 13.72], [0.34, 8.345, 13.721], [2.566, 8.339, 15.624], [2.566, 4.165, 15.624], [4.483, 2.082, 15.557], [6.678, 6.256, 15.623], [0.505, 6.255, 15.689], [0.504, 2.082, 15.69], [4.735, 4.17, 15.627], [4.484, 6.257, 15.555], [4.735, 8.345, 15.628], [6.675, 2.082, 15.628], [6.906, 8.345, 15.719], [6.906, 4.171, 15.719], [0.526, 4.172, 17.73], [0.525, 8.347, 17.731], [0.316, 6.259, 17.821], [0.315, 2.085, 17.825], [2.427, 6.256, 17.732], [2.426, 2.082, 17.734], [2.656, 4.168, 17.768], [2.655, 8.342, 17.767], [6.533, 6.254, 17.766], [6.532, 2.078, 17.767], [4.798, 4.171, 17.766], [4.798, 8.345, 17.766], [4.721, 6.258, 19.843], [4.72, 2.084, 19.844], [4.486, 8.345, 19.86], [4.485, 4.171, 19.86], [6.605, 8.342, 19.899], [6.605, 4.168, 19.903], [6.84, 6.254, 19.851], [6.84, 2.08, 19.852], [2.362, 8.34, 19.889], [2.362, 4.165, 19.889], [0.633, 6.256, 19.897], [0.633, 2.08, 19.898], [0.547, 8.344, 22.032], [0.544, 4.17, 22.032], [0.319, 2.08, 22.02], [0.319, 6.257, 22.019], [2.454, 2.08, 22.048], [2.454, 6.255, 22.047], [2.651, 8.342, 22.015], [2.65, 4.167, 22.016], [6.521, 2.082, 21.953], [6.521, 6.25, 21.952], [4.787, 8.341, 21.97], [4.787, 4.166, 21.969]]}, "structure_relaxed_in_r2scan": {"lattice_angstrom": [[8.349, 0.0, 0.0], [0.0, 8.349, 0.0], [-4.105, -4.176, 39.43]], "species": ["N", "N", "Mo", "Mo", "N", "N", "Mo", "Mo", "Mo", "Mo", "Mo", "Mo", "Mo", "Mo", "Mo", "Mo", "Mo", "Mo", "Mo", "Mo", "N", "N", "N", "N", "P", "P", "P", "P", "In", "In", "In", "In", "P", "P", "P", "P", "In", "In", "In", "In", "P", "P", "P", "P", "In", "In", "In", "In", "P", "P", "P", "P", "In", "In", "In", "In", "P", "P", "P", "P", "In", "In", "In", "In", "P", "P", "P", "P", "In", "In", "In", "In", "P", "P", "P", "P", "In", "In", "In", "In", "P", "P", "P", "P", "In", "In", "In", "In", "P", "P", "P", "P", "N", "N", "N", "N", "Mo", "Mo", "Mo", "Mo", "Mo", "Mo", "Mo", "Mo", "Mo", "Mo", "Mo", "N", "Mo", "Mo", "N", "Mo", "N", "N", "Mo", "Mo", "Mo", "Mo", "N", "N", "Mo", "Mo", "N", "N", "Mo", "Mo", "Mo", "Mo", "Mo", "Mo", "N", "N", "Mo", "Mo", "N", "N", "Mo", "Mo", "Mo", "Mo", "Mo", "Mo", "N", "N", "Mo", "Mo", "N", "N", "Mo", "Mo", "Mo", "Mo"], "cartesian_positions_angstrom": [[2.012, 6.268, -15.551], [2.01, 2.084, -15.551], [8.183, 2.089, -15.605], [8.185, 6.263, -15.604], [0.04, 4.176, -15.438], [0.06, 8.351, -15.443], [2.303, 8.35, -15.445], [4.213, 6.256, -15.488], [4.21, 2.096, -15.488], [2.281, 4.176, -15.495], [6.249, 4.176, -15.461], [6.271, 8.352, -15.468], [2.063, 6.274, -13.527], [2.065, 2.08, -13.527], [8.299, 8.35, -13.416], [8.297, 4.176, -13.417], [6.084, 2.089, -13.606], [6.084, 6.264, -13.607], [4.171, 8.351, -13.429], [4.166, 4.176, -13.447], [2.054, 8.351, -13.324], [2.049, 4.176, -13.374], [6.223, 4.177, -13.337], [6.229, 8.351, -13.339], [4.125, 6.259, -11.958], [4.125, 2.094, -11.956], [0.02, 6.261, -11.928], [0.017, 2.091, -11.929], [6.246, 6.262, -10.368], [6.246, 2.09, -10.367], [2.069, 6.262, -10.305], [2.068, 2.089, -10.306], [6.258, 4.176, -8.896], [6.257, 8.35, -8.898], [2.091, 4.176, -8.853], [2.091, 8.35, -8.854], [4.183, 4.176, -7.387], [4.184, 8.35, -7.387], [-0.01, 4.176, -7.391], [-0.011, 8.35, -7.393], [4.178, 6.263, -5.913], [4.178, 2.088, -5.913], [-0.004, 6.263, -5.916], [-0.004, 2.088, -5.916], [6.262, 2.087, -4.428], [6.262, 6.262, -4.428], [2.087, 2.087, -4.428], [2.087, 6.262, -4.428], [6.262, 4.174, -2.952], [6.262, 0.0, -2.952], [2.087, 4.174, -2.952], [2.087, 0.0, -2.952], [0.0, 8.349, -1.476], [0.0, 4.174, -1.476], [4.174, 8.349, -1.476], [4.174, 4.174, -1.476], [0.0, 2.087, 0.0], [0.0, 6.262, 0.0], [4.174, 2.087, 0.0], [4.174, 6.262, 0.0], [2.087, 6.262, 1.476], [2.087, 2.087, 1.476], [6.262, 6.262, 1.476], [6.262, 2.087, 1.476], [2.087, 0.0, 2.952], [2.087, 4.174, 2.952], [6.262, 0.0, 2.952], [6.262, 4.174, 2.952], [4.174, 4.174, 4.428], [4.174, 8.349, 4.428], [0.0, 4.174, 4.428], [0.0, 0.0, 4.428], [4.179, 6.261, 5.919], [4.155, 2.087, 5.884], [0.024, 6.261, 5.897], [0.028, 2.088, 5.904], [6.249, 2.088, 7.327], [6.294, 6.261, 7.381], [2.111, 2.087, 7.415], [2.087, 6.264, 7.409], [6.348, 4.152, 8.826], [6.352, 8.371, 8.823], [2.047, 4.188, 8.906], [2.05, 8.339, 8.91], [4.212, 4.169, 10.231], [4.217, 0.008, 10.228], [8.388, 0.626, 10.449], [8.385, 3.547, 10.448], [4.174, 6.264, 11.997], [4.175, 2.087, 11.997], [6.332, 8.343, 12.223], [6.334, 4.182, 12.224], [2.056, 8.349, 13.315], [2.056, 4.177, 13.31], [0.049, 6.262, 13.375], [0.036, 2.088, 13.42], [6.238, 6.263, 13.42], [6.223, 2.088, 13.416], [4.075, 8.348, 13.501], [4.074, 4.176, 13.498], [2.131, 6.262, 13.479], [2.129, 2.089, 13.477], [0.015, 4.173, 13.496], [0.014, 8.351, 13.494], [2.236, 8.351, 15.459], [2.242, 4.174, 15.455], [4.105, 2.088, 15.469], [6.273, 6.262, 15.52], [0.088, 6.264, 15.509], [0.083, 2.085, 15.506], [4.389, 4.175, 15.537], [4.106, 6.262, 15.471], [4.384, 8.349, 15.54], [6.267, 2.088, 15.519], [6.545, 8.351, 15.55], [6.548, 4.174, 15.554], [0.087, 4.174, 17.615], [0.1, 8.35, 17.604], [-0.068, 6.264, 17.656], [-0.064, 2.086, 17.662], [2.051, 6.262, 17.552], [2.052, 2.089, 17.558], [2.252, 4.177, 17.598], [2.265, 8.349, 17.604], [6.14, 6.257, 17.617], [6.145, 2.094, 17.618], [4.398, 4.177, 17.623], [4.405, 8.348, 17.624], [4.332, 6.264, 19.774], [4.33, 2.087, 19.771], [4.142, 8.35, 19.739], [4.161, 4.176, 19.739], [6.292, 8.348, 19.762], [6.31, 4.177, 19.752], [6.472, 6.264, 19.706], [6.47, 2.086, 19.707], [1.998, 8.353, 19.715], [2.02, 4.172, 19.726], [0.267, 6.261, 19.706], [0.266, 2.089, 19.709], [-0.012, 8.35, 21.9], [-0.026, 4.175, 21.898], [0.074, 2.089, 21.83], [0.075, 6.262, 21.827], [2.262, 2.084, 21.826], [2.262, 6.267, 21.824], [2.134, 8.349, 21.78], [2.102, 4.176, 21.785], [6.257, 2.081, 21.83], [6.258, 6.27, 21.83], [4.254, 8.35, 21.841], [4.212, 4.174, 21.844]]}}, {"contact_face": "(001)", "contact_strains_percent": [-1.9, -1.9], "area_angstrom2": 87.1, "formula": "In40Mo80N41P44", "electron_barrier_eV": 0.54, "hole_barrier_eV": 0.8, "interface_energy_J_per_m2": 0.87, "k_mesh": [4, 4, 1], "largest_force_eV_per_angstrom": 0.103, "relaxation_settled": true, "thickest_mixed_layer_angstrom": 0.0, "contact_atoms": 121, "contact_atoms_over_3.6_angstrom_from_the_semiconductors": 82, "structure_from_the_learned_potential": {"lattice_angstrom": [[4.174, 8.349, 0.0], [-8.349, 4.174, 0.0], [1.49, 4.249, 41.585]], "species": ["N", "N", "N", "N", "N", "Mo", "Mo", "Mo", "Mo", "Mo", "Mo", "Mo", "Mo", "Mo", "Mo", "Mo", "Mo", "Mo", "Mo", "Mo", "Mo", "Mo", "N", "N", "Mo", "Mo", "Mo", "N", "N", "N", "N", "P", "P", "P", "P", "In", "In", "In", "In", "In", "P", "P", "P", "P", "P", "In", "In", "In", "In", "In", "P", "P", "P", "P", "P", "In", "In", "In", "In", "In", "P", "P", "P", "P", "P", "In", "In", "In", "In", "In", "P", "P", "P", "P", "P", "In", "In", "In", "In", "In", "P", "P", "P", "P", "P", "In", "In", "In", "In", "In", "P", "P", "P", "P", "P", "In", "In", "In", "In", "In", "P", "P", "P", "P", "P", "In", "In", "In", "In", "In", "P", "P", "P", "P", "P", "N", "N", "Mo", "N", "Mo", "Mo", "Mo", "N", "Mo", "N", "Mo", "Mo", "Mo", "Mo", "Mo", "Mo", "Mo", "Mo", "Mo", "Mo", "Mo", "Mo", "Mo", "N", "N", "N", "N", "N", "Mo", "Mo", "N", "N", "N", "N", "N", "Mo", "Mo", "Mo", "Mo", "Mo", "Mo", "Mo", "Mo", "Mo", "Mo", "Mo", "Mo", "Mo", "Mo", "Mo", "Mo", "Mo", "Mo", "Mo", "Mo", "N", "N", "N", "N", "N", "N", "N", "N", "N", "N", "Mo", "Mo", "Mo", "Mo", "Mo", "Mo", "Mo", "Mo", "Mo", "Mo", "Mo", "Mo", "Mo", "Mo", "Mo", "Mo", "Mo", "Mo", "Mo", "Mo", "N", "N", "N", "N", "N"], "cartesian_positions_angstrom": [[2.527, 9.18, -15.62], [1.674, 3.355, -15.618], [-4.153, 4.186, -15.632], [-3.335, 10.014, -15.577], [-0.805, 6.709, -15.628], [0.029, 2.078, -15.468], [-2.081, 8.362, -15.725], [-2.449, 5.429, -15.458], [-1.655, 11.269, -15.446], [-2.983, 2.445, -15.423], [-5.335, 5.91, -15.419], [0.413, 5.022, -15.391], [-4.562, 11.684, -15.384], [-4.997, 8.77, -15.396], [0.874, 7.912, -15.394], [-6.613, 7.547, -13.55], [2.459, 9.146, -13.55], [-4.179, 4.167, -13.562], [-7.095, 4.612, -13.52], [-1.216, 3.736, -13.529], [-3.811, 7.03, -13.524], [-0.327, 9.657, -13.526], [-2.074, 8.347, -13.659], [0.014, 2.082, -13.406], [-3.383, 10.168, -13.424], [-0.783, 6.526, -13.443], [2.099, 6.262, -13.387], [-5.824, 2.93, -13.349], [-2.51, 5.394, -13.378], [-4.935, 8.774, -13.26], [0.78, 7.917, -13.266], [-5.375, 5.853, -12.079], [-2.947, 2.499, -12.088], [3.78, 7.559, -12.018], [0.402, 4.973, -12.024], [-2.392, 10.338, -10.592], [-1.809, 6.333, -10.609], [2.09, 6.262, -10.309], [-1.43, 2.152, -10.062], [-6.916, 6.189, -10.061], [-2.087, 8.335, -8.947], [-6.309, 3.981, -8.893], [-2.042, 4.356, -8.89], [2.022, 8.349, -8.821], [-6.196, 8.347, -8.824], [-0.062, 8.404, -7.378], [-4.178, 4.173, -7.476], [-4.116, 8.292, -7.378], [-0.023, -0.095, -7.353], [0.023, 4.27, -7.355], [-4.172, 2.13, -5.915], [-4.175, 6.216, -5.916], [-4.172, 10.367, -5.877], [0.001, 2.087, -5.952], [-0.002, 6.328, -5.878], [2.087, 6.262, -4.428], [-2.087, 2.087, -4.428], [-2.087, 6.262, -4.428], [-2.087, 10.436, -4.428], [-6.262, 6.262, -4.428], [2.087, 8.349, -2.952], [-2.087, 4.174, -2.952], [-2.087, 8.349, -2.952], [-6.262, 4.174, -2.952], [2.087, 4.174, -2.952], [-4.174, 8.349, -1.476], [0.0, 0.0, -1.476], [0.0, 4.174, -1.476], [0.0, 8.349, -1.476], [-4.174, 4.174, -1.476], [-4.174, 10.436, 0.0], [0.0, 2.087, 0.0], [0.0, 6.262, 0.0], [-4.174, 2.087, 0.0], [-4.174, 6.262, 0.0], [-2.087, 6.262, 1.476], [-2.087, 10.436, 1.476], [-6.262, 6.262, 1.476], [2.087, 6.262, 1.476], [-2.087, 2.087, 1.476], [-2.087, 8.349, 2.952], [-6.262, 4.174, 2.952], [2.087, 4.174, 2.952], [2.087, 8.349, 2.952], [-2.087, 4.174, 2.952], [0.0, 4.174, 4.428], [0.0, 8.349, 4.428], [-4.174, 4.174, 4.428], [-4.174, 8.349, 4.428], [0.0, 0.0, 4.428], [0.102, 6.257, 5.893], [-4.245, 2.087, 5.878], [-4.134, 6.262, 5.903], [-4.238, 10.448, 5.928], [-0.009, 2.077, 5.92], [-6.233, 6.241, 7.375], [2.09, 6.281, 7.537], [-2.167, 2.053, 7.332], [-1.98, 6.272, 7.313], [-2.156, 10.45, 7.381], [-2.068, 4.172, 8.734], [-2.058, 8.345, 8.816], [-6.304, 4.146, 8.909], [-6.154, 8.299, 8.934], [1.942, 8.43, 8.983], [-0.005, 3.602, 10.14], [-4.06, 7.491, 10.246], [-0.044, 0.718, 10.269], [-4.13, 4.56, 10.256], [-0.175, 8.908, 10.509], [-3.428, 2.692, 12.117], [3.244, 7.595, 12.25], [-0.094, 5.1, 12.216], [-2.664, 8.423, 12.312], [-5.955, 5.957, 12.341], [-2.18, 11.373, 13.442], [0.344, 8.011, 13.443], [-0.888, 9.693, 13.485], [-0.524, 2.189, 13.524], [-7.64, 4.665, 13.636], [-4.682, 4.244, 13.688], [1.553, 6.332, 13.646], [-5.531, 8.866, 13.54], [2.013, 9.264, 13.709], [-3.028, 5.528, 13.528], [-1.347, 6.775, 13.7], [-3.843, 10.138, 13.708], [-1.767, 3.865, 13.66], [1.13, 3.465, 13.74], [-4.309, 7.183, 13.686], [-3.448, 2.597, 15.569], [3.267, 7.642, 15.57], [-2.578, 8.466, 15.564], [-0.095, 5.12, 15.587], [-5.923, 5.95, 15.583], [-2.214, 11.317, 15.55], [0.253, 8.014, 15.55], [-0.573, 2.163, 15.61], [-3.904, 10.089, 15.78], [-1.403, 6.745, 15.784], [-4.748, 4.234, 15.799], [1.928, 9.244, 15.787], [1.099, 3.397, 15.811], [-5.566, 8.819, 15.628], [-3.064, 5.475, 15.603], [-0.142, 5.088, 17.672], [-2.644, 8.427, 17.645], [3.2, 7.59, 17.655], [-3.482, 2.581, 17.662], [-5.982, 5.915, 17.658], [-4.306, 7.175, 17.839], [1.54, 6.334, 17.847], [-0.966, 9.673, 17.836], [-7.641, 4.66, 17.85], [-1.805, 3.826, 17.85], [-1.38, 6.768, 17.91], [-3.919, 10.076, 17.905], [1.954, 9.259, 17.913], [-4.728, 4.249, 17.931], [1.105, 3.41, 17.919], [-3.066, 5.495, 19.696], [-5.556, 8.849, 19.666], [0.278, 8.002, 19.664], [-2.214, 11.35, 19.698], [-0.557, 2.158, 19.665], [-0.14, 5.082, 19.773], [-2.653, 8.42, 19.766], [3.191, 7.584, 19.765], [-3.5, 2.602, 19.782], [-5.976, 5.889, 19.778], [-1.807, 3.826, 19.966], [-4.325, 7.166, 19.958], [1.525, 6.33, 19.964], [-0.982, 9.662, 19.957], [-7.67, 4.656, 19.966], [-5.592, 8.828, 21.779], [0.289, 8.019, 21.778], [-2.25, 11.34, 21.84], [-0.561, 2.163, 21.783], [-3.057, 5.509, 21.84], [-1.378, 6.771, 21.966], [-3.908, 10.061, 21.966], [1.964, 9.25, 21.988], [-4.723, 4.234, 21.653], [1.101, 3.411, 21.994], [1.515, 6.329, 22.076], [-1.005, 9.67, 22.073], [-7.692, 4.644, 22.083], [-1.797, 3.846, 22.081], [-4.298, 7.18, 22.076], [-0.129, 5.092, 23.84], [-2.651, 8.427, 23.838], [3.179, 7.584, 23.842], [-3.505, 2.607, 23.845], [-5.964, 5.876, 23.92], [-5.586, 8.813, 23.89], [0.26, 8.023, 23.886], [-2.261, 11.352, 23.977], [-0.573, 2.154, 23.902], [-3.082, 5.515, 23.983], [1.089, 3.395, 24.093], [-1.39, 6.76, 24.071], [-3.938, 10.073, 24.073], [1.932, 9.259, 24.087], [-4.746, 4.241, 23.687]]}, "structure_relaxed_in_r2scan": {"lattice_angstrom": [[4.174, 8.349, 0.0], [-8.349, 4.174, 0.0], [1.456, 4.204, 41.609]], "species": ["N", "N", "N", "N", "N", "Mo", "Mo", "Mo", "Mo", "Mo", "Mo", "Mo", "Mo", "Mo", "Mo", "Mo", "Mo", "Mo", "Mo", "Mo", "Mo", "Mo", "N", "N", "Mo", "Mo", "Mo", "N", "N", "N", "N", "P", "P", "P", "P", "In", "In", "In", "In", "In", "P", "P", "P", "P", "P", "In", "In", "In", "In", "In", "P", "P", "P", "P", "P", "In", "In", "In", "In", "In", "P", "P", "P", "P", "P", "In", "In", "In", "In", "In", "P", "P", "P", "P", "P", "In", "In", "In", "In", "In", "P", "P", "P", "P", "P", "In", "In", "In", "In", "In", "P", "P", "P", "P", "P", "In", "In", "In", "In", "In", "P", "P", "P", "P", "P", "In", "In", "In", "In", "In", "P", "P", "P", "P", "P", "N", "N", "Mo", "N", "Mo", "Mo", "Mo", "N", "Mo", "N", "Mo", "Mo", "Mo", "Mo", "Mo", "Mo", "Mo", "Mo", "Mo", "Mo", "Mo", "Mo", "Mo", "N", "N", "N", "N", "N", "Mo", "Mo", "N", "N", "N", "N", "N", "Mo", "Mo", "Mo", "Mo", "Mo", "Mo", "Mo", "Mo", "Mo", "Mo", "Mo", "Mo", "Mo", "Mo", "Mo", "Mo", "Mo", "Mo", "Mo", "Mo", "N", "N", "N", "N", "N", "N", "N", "N", "N", "N", "Mo", "Mo", "Mo", "Mo", "Mo", "Mo", "Mo", "Mo", "Mo", "Mo", "Mo", "Mo", "Mo", "Mo", "Mo", "Mo", "Mo", "Mo", "Mo", "Mo", "N", "N", "N", "N", "N"], "cartesian_positions_angstrom": [[2.527, 9.16, -15.612], [1.696, 3.348, -15.63], [-4.162, 4.166, -15.646], [-3.338, 10.006, -15.639], [-0.786, 6.683, -15.617], [0.024, 2.081, -15.514], [-2.059, 8.353, -15.735], [-2.46, 5.419, -15.558], [-1.67, 11.266, -15.456], [-2.942, 2.464, -15.416], [-5.351, 5.89, -15.408], [0.455, 5.037, -15.376], [-4.567, 11.66, -15.377], [-5.004, 8.779, -15.366], [0.864, 7.907, -15.365], [-6.606, 7.517, -13.541], [2.472, 9.174, -13.534], [-4.189, 4.159, -13.556], [-7.08, 4.625, -13.581], [-1.22, 3.726, -13.609], [-3.762, 7.064, -13.509], [-0.361, 9.619, -13.505], [-2.066, 8.344, -13.684], [0.023, 2.083, -13.459], [-3.342, 10.14, -13.404], [-0.771, 6.565, -13.418], [2.113, 6.255, -13.402], [-5.819, 2.931, -13.391], [-2.496, 5.397, -13.521], [-4.947, 8.775, -13.256], [0.824, 7.92, -13.241], [-5.329, 5.864, -12.044], [-2.947, 2.5, -12.064], [3.827, 7.523, -11.948], [0.368, 5.0, -11.95], [-2.314, 10.345, -10.562], [-1.928, 6.344, -10.608], [2.089, 6.264, -10.291], [-1.402, 2.153, -10.026], [-6.927, 6.199, -10.032], [-2.094, 8.335, -8.948], [-6.29, 3.99, -8.887], [-2.059, 4.364, -8.895], [2.02, 8.345, -8.819], [-6.194, 8.358, -8.817], [-0.059, 8.402, -7.376], [-4.171, 4.172, -7.457], [-4.118, 8.292, -7.368], [-0.018, -0.105, -7.362], [0.016, 4.285, -7.366], [-4.174, 2.126, -5.907], [-4.176, 6.217, -5.904], [-4.17, 10.37, -5.874], [-0.0, 2.09, -5.963], [-0.004, 6.329, -5.874], [2.087, 6.262, -4.428], [-2.087, 2.087, -4.428], [-2.087, 6.262, -4.428], [-2.087, 10.436, -4.428], [-6.262, 6.262, -4.428], [2.087, 8.349, -2.952], [-2.087, 4.174, -2.952], [-2.087, 8.349, -2.952], [-6.262, 4.174, -2.952], [2.087, 4.174, -2.952], [-4.174, 8.349, -1.476], [0.0, 0.0, -1.476], [0.0, 4.174, -1.476], [0.0, 8.349, -1.476], [-4.174, 4.174, -1.476], [-4.174, 10.436, 0.0], [0.0, 2.087, 0.0], [0.0, 6.262, 0.0], [-4.174, 2.087, 0.0], [-4.174, 6.262, 0.0], [-2.087, 6.262, 1.476], [-2.087, 10.436, 1.476], [-6.262, 6.262, 1.476], [2.087, 6.262, 1.476], [-2.087, 2.087, 1.476], [-2.087, 8.349, 2.952], [-6.262, 4.174, 2.952], [2.087, 4.174, 2.952], [2.087, 8.349, 2.952], [-2.087, 4.174, 2.952], [0.0, 4.174, 4.428], [0.0, 8.349, 4.428], [-4.174, 4.174, 4.428], [-4.174, 8.349, 4.428], [0.0, 0.0, 4.428], [0.092, 6.26, 5.887], [-4.231, 2.088, 5.879], [-4.128, 6.27, 5.919], [-4.219, 10.443, 5.91], [0.028, 2.082, 5.911], [-6.217, 6.25, 7.414], [2.101, 6.246, 7.495], [-2.126, 2.083, 7.298], [-1.967, 6.285, 7.342], [-2.15, 10.459, 7.374], [-2.065, 4.171, 8.751], [-2.054, 8.376, 8.853], [-6.311, 4.134, 8.926], [-6.156, 8.326, 8.967], [2.052, 8.412, 8.896], [-0.013, 3.56, 10.158], [-4.069, 7.485, 10.271], [-0.029, 0.723, 10.312], [-4.136, 4.594, 10.23], [-0.033, 9.075, 10.238], [-3.583, 2.528, 12.095], [3.154, 7.558, 12.314], [-0.19, 5.033, 12.297], [-2.737, 8.378, 12.391], [-6.029, 5.873, 12.413], [-2.281, 11.309, 13.568], [0.227, 7.964, 13.596], [-0.996, 9.646, 13.672], [-0.627, 2.133, 13.613], [-7.739, 4.627, 13.708], [-4.779, 4.16, 13.746], [1.459, 6.283, 13.731], [-5.616, 8.806, 13.651], [1.882, 9.248, 13.779], [-3.126, 5.453, 13.607], [-1.466, 6.705, 13.777], [-3.961, 10.093, 13.768], [-1.864, 3.795, 13.762], [1.036, 3.419, 13.79], [-4.387, 7.128, 13.775], [-3.554, 2.528, 15.629], [3.155, 7.57, 15.656], [-2.692, 8.404, 15.652], [-0.216, 5.038, 15.636], [-6.031, 5.879, 15.671], [-2.284, 11.302, 15.641], [0.208, 7.96, 15.664], [-0.616, 2.113, 15.684], [-3.959, 10.056, 15.849], [-1.457, 6.718, 15.864], [-4.796, 4.208, 15.859], [1.881, 9.212, 15.862], [1.042, 3.373, 15.871], [-5.631, 8.794, 15.721], [-3.119, 5.461, 15.678], [-0.208, 5.041, 17.736], [-2.694, 8.387, 17.737], [3.138, 7.541, 17.742], [-3.536, 2.539, 17.724], [-6.042, 5.874, 17.756], [-4.382, 7.138, 17.839], [1.47, 6.294, 17.871], [-1.026, 9.642, 17.859], [-7.711, 4.618, 17.837], [-1.872, 3.784, 17.856], [-1.439, 6.729, 17.99], [-3.982, 10.027, 17.973], [1.905, 9.221, 17.98], [-4.794, 4.205, 18.005], [1.044, 3.375, 17.983], [-3.116, 5.46, 19.737], [-5.612, 8.814, 19.692], [0.21, 7.959, 19.701], [-2.284, 11.304, 19.732], [-0.621, 2.115, 19.701], [-0.193, 5.05, 19.866], [-2.702, 8.38, 19.864], [3.122, 7.54, 19.874], [-3.556, 2.563, 19.843], [-6.024, 5.851, 19.879], [-1.858, 3.787, 19.999], [-4.376, 7.141, 19.984], [1.466, 6.293, 20.021], [-1.026, 9.625, 20.011], [-7.73, 4.623, 19.978], [-5.632, 8.793, 21.81], [0.234, 7.968, 21.827], [-2.276, 11.3, 21.872], [-0.616, 2.118, 21.822], [-3.113, 5.454, 21.878], [-1.432, 6.723, 21.964], [-3.96, 10.039, 21.965], [1.894, 9.205, 21.978], [-4.794, 4.214, 21.646], [1.053, 3.374, 21.982], [1.474, 6.285, 22.143], [-1.054, 9.62, 22.133], [-7.723, 4.617, 22.102], [-1.843, 3.801, 22.119], [-4.368, 7.121, 22.107], [-0.192, 5.034, 23.864], [-2.686, 8.387, 23.851], [3.125, 7.535, 23.851], [-3.581, 2.571, 23.894], [-6.016, 5.834, 23.858], [-5.633, 8.788, 23.946], [0.232, 7.972, 23.965], [-2.287, 11.3, 24.017], [-0.612, 2.115, 23.968], [-3.113, 5.447, 24.03], [1.051, 3.36, 24.101], [-1.44, 6.714, 24.091], [-3.97, 10.036, 24.095], [1.905, 9.222, 24.101], [-4.79, 4.205, 23.682]]}}], "notes_on_the_results": {"notes": ["in cells 1, 2 and 3 the two interfaces together are rich in the semiconductor's anions, as the search could choose among a face's endings and add atoms; a real contact with fewer to draw on could have another barrier", "at electron barriers under 0.09 eV the Fermi level is inside r²SCAN's own conduction band, whose electrons may hold the barrier up", "the search could add or remove atoms at the chemical potentials given, as if from a reservoir, and the interface energy includes what that gained; had the two crystals been their only source, with pure elements left over, the same cells would give 0.87 J/m², or less if those elements reacted in turn", "the learned potential has this contact's own cell up to 4% from r²SCAN's, so its choice of cells, and the strain energy that the interface energy rests on, are less sure"]}, "run_times": ["structure search with the learned potential PET-MAD, 3 runs (152 to 205 atoms): 461 to 990 s each on 16 vCPUs (AMD EPYC, Intel Xeon).", "r²SCAN relaxation in our DFT code, 3 runs (152 to 205 atoms): 243 to 780 s each on 16 vCPUs (AMD EPYC, Intel Xeon).", "r²SCAN single point in our DFT code (164 atoms): 2,004 s on 16 vCPUs (AMD EPYC).", "r²SCAN single point in our DFT code (152 atoms): 202 s on 16 vCPUs (AMD EPYC).", "r²SCAN single point in our DFT code (205 atoms): 238 s on 60 vCPUs (AMD EPYC)."]}